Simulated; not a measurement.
{"formula": "CoCu14Ga", "space_group": "Amm2", "property": "Bader charges", "method": {"name": "r²SCAN, with Bader's analysis of the density", "program": "our DFT code", "known_error": "In our tests on over 100 crystals, our DFT code's and VASP's mean charges of an element differed by 0.01 e in the median, and by about 0.3 e at most, in perchlorates, where our DFT code's match a calculation with all the electrons."}, "notes": ["Sites are numbered by element in the order of the structure's list, and are given only where an element's atoms differ by 0.05 e or more.", "A Bader charge is not an oxidation state: in a salt it's usually smaller, and in an alloy it also counts how the atoms share the space.", "Our own script averages the atoms' charges, and gives any maximum of the density on a bond between two like atoms of a non-metal or metalloid to those atoms.", "Electrons between the atoms, as in an electride, count as an atom's unless the density has a maximum there.", "The remaining notes are on the crystal's structure and ground state.", "r²SCAN puts the magnetic metals Cr, Fe and Co too low in energy beside many of their compounds, so one that has been made can seem unstable, most of all where that element is among its competing phases.", "r²SCAN can give a metal moments that are too large, or that the real one lacks, and can choose the wrong order."], "values": {"mean_charges_e": {"Co": 0.05, "Cu": -0.02, "Ga": 0.25}, "charges_of_unlike_sites_e": {"Cu1": 0.0, "Cu2": -0.01, "Cu3": -0.01, "Cu4": 0.0, "Cu5": -0.07, "Cu6": 0.0, "Cu7": -0.03}, "mean_basin_volumes_Å3": {"Co": 11.7, "Cu": 11.5, "Ga": 12.3}}, "structure": {"cell": {"a": 8.341, "b": 5.051, "c": 8.797}, "sites": [["Co", "2a", 0, 0, 0], ["Cu", "2b", 0.5, 0, 0.1637], ["Cu", "2b", 0.5, 0, 0.6625], ["Cu", "4c", 0.2524, 0, 0.8295], ["Cu", "4c", 0.251, 0, 0.3285], ["Cu", "4d", 0, 0.2508, 0.2482], ["Cu", "4e", 0.5, 0.2488, 0.4136], ["Cu", "8f", 0.2518, 0.248, 0.0796], ["Ga", "2a", 0, 0, 0.4979]], "relaxed_in": "r²SCAN", "starting_structure": "a calculated one from the Alexandria database"}, "ground_state": {"method": "r²SCAN", "program": "our DFT code", "energy_above_hull_meV_per_atom": 35, "magnetic_order": "antiferromagnetic"}, "run_times": {"this_property": ["Our DFT code, r²SCAN single point with Bader charges (32 atoms, 648 k-points, spin-polarised): 46 min on 16 vCPUs (Intel Xeon)."]}}